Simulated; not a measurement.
{"formula": "ZnC2S2O6F6", "space_group": "R-3", "property": "large polarons", "method": {"name": "r²SCAN+rVV10, by Fröhlich's model and Feynman's solution of it, from the band masses, the Born charges and the vibrations at Γ, with the response to a field in r²SCAN", "program": "dft", "known_error": "In our tests on six simple semiconductors and halides, the electrons' coupling lay within 20% of the value that follows from measurements in five (listed by Devreese, arXiv:cond-mat/0004497) and was half of it in CuCl (whose measured phonon we took from memory), and holes, edges of d or f bands and compounds of Pb, Bi or Po weren't tested."}, "notes": ["Masses are in electron masses, at the polar phonons' energy from each band edge, and α is the Fröhlich coupling. The model leaves out short-range forces, which can trap a carrier whatever its α.", "Here k is in the reciprocal vectors of the cell that is given.", "The remaining notes are on the crystal's structure and ground state.", "The gap in r²SCAN+rVV10 is typically 20 to 30% too narrow, by our tests."], "values": {"electron_frohlich_coupling": 4.52, "electron_polaron_binding_meV": 254, "electron_polaron_mass_m_e": null, "hole_frohlich_coupling": 7.04, "hole_polaron_binding_meV": null, "hole_polaron_mass_m_e": null, "mean_longitudinal_polar_phonon_meV": 50}, "structure": {"cell": {"a": 4.868, "c": 30.664}, "sites": [["Zn", "3a", 0, 0, 0], ["C", "6c", 0, 0, 0.2212], ["S", "6c", 0, 0, 0.2814], ["O", "18f", 0.0311, 0.39, 0.3738], ["F", "18f", 0.0212, 0.2675, 0.2068]], "relaxed_in": "r²SCAN+rVV10", "starting_structure": "a calculated one from the Materials Cloud three-dimensional crystals database, as copied in the data set Massive Atomic Diversity"}, "ground_state": {"method": "r²SCAN+rVV10", "program": "dft", "energy_above_hull_meV_per_atom": 127, "magnetic_order": "none"}, "notes_on_the_results": {"notes": ["ε∞ is 2.26 and ε₀ is 3.94, and 1/ε∞ − 1/ε₀, as a mean over directions, is 0.186. The longitudinal polar modes that screen most lie between 22 and 162 meV. One mean stands for them only roughly.", "Electrons, at Γ: the conductivity mass is 1.5, and α uses ⟨√m⟩² = 2.1. Summed over the polar modes, α is 4.52, and with a mean phonon of 53 meV the length √(ħ/2mω) is 5.9 Å. The polaron is bound by 254 meV, and its mass is 10. With the band's anisotropy, the coupling adds to the polaron's mass, to first order, as α = 6.34 would in a round band. By direction and band, the masses run from about 1.0 to 55 or more, so one mass stands for them only roughly. The polaron's mass counts as no value, since at so strong a coupling it rises steeply with any error in α, and the carrier may trap itself.", "Holes, at the zone-boundary point k = (0, 0.5, 1): the conductivity mass is 2.9, and α uses ⟨√m⟩² = 4.9. Summed over the polar modes, α is 7.04, and with a mean phonon of 52 meV the length √(ħ/2mω) is 3.8 Å. The polaron is bound by 428 meV, and its mass is 190. With the band's anisotropy, the coupling adds to the polaron's mass, to first order, as α = 11.93 would in a round band. By direction and band, the masses run from about 0.96 to 89 or more, so one mass stands for them only roughly. The polaron's binding and mass count as no value, since so strongly coupled a carrier may well trap itself and hop, which a large polaron's model doesn't describe.", "Each band within 0.12 eV of an edge is calculated out to 0.4 Å⁻¹ from it, and interpolated smoothly between the calculated directions. The conductivity mass is from the carriers' mean squared speed in those bands, by Boltzmann's weights. Their kT is set to two fifths of the phonons' energy, so that a parabolic band's current would be carried at that energy.", "For the coupling and the range of masses, a band is taken as a parabola in each direction, which understates α and the polaron's mass where it flattens further out. Where it doesn't reach the phonons' energy, the parabola is fitted where it comes nearest to that, and is rough. In the coupling, a split-off band counts by its Boltzmann factor at 300 K, or is left out if it's over 0.04 eV away and flat in some direction. A polaron's mass is the conductivity mass times the factor that Feynman's whole solution gives for the ellipsoid that best fits its band."]}, "run_times": {"this_property": ["r²SCAN+rVV10 finite-difference Γ-point phonons with their ground state (17 atoms, 49 k-points): 52 s on 16 vCPUs (AMD EPYC).", "r²SCAN DFPT permittivity and Born charges with their ground state (17 atoms, 49 k-points, further k-points of its own for the field's response): 10 s on 16 vCPUs (AMD EPYC).", "r²SCAN+rVV10 single point with band energies, 2 runs (17 atoms, 49 k-points): 5 s (bands at 77 k-points) and 11 s (bands at 189 k-points) on 16 vCPUs (AMD EPYC).", "Together these used 21 vCPU-minutes."]}}